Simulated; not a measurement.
{"material": "amorphous Hf₈₂Ta₁₈ oxide", "nominal_atomic_percent": {"Hf": 26.54, "O": 67.64, "Ta": 5.83}, "how_its_cells_were_made": "The learned potential PET-MAD-S 1.6 cooled 6 melts of about 102 atoms (starting temperature 4100 to 4500 K) at 91 to 99 K/ps, with its pressure corrected to DFT's, to 45% of their starting temperature, and then to 300 K in a few ps. VASP, in r²SCAN+rVV10 without spin, then relaxed each glass's atoms and volume at 0 K. Springs kept the hot anions from pairing. So fast a quench leaves more disorder than a real glass has, and the composition may really crystallise or unmix.", "cell": "Number 6 of 6. One cell's values scatter about the glass's.", "atoms_in_the_cell": {"Hf": 27, "O": 69, "Ta": 6}, "structure": {"method": "A learned potential's quench, last relaxed in r²SCAN+rVV10 by our DFT code.", "cubic_cell_side_angstrom": 10.749, "positions_angstrom": {"Hf": [[3.54, 1.81, 9.76], [4.11, 2.17, 4.52], [1.06, 8.08, 5.29], [10.72, 0.53, 8.9], [7.1, 0.66, 9.45], [3.59, 9.18, 3.44], [0.47, 0.51, 4.55], [3.88, 5.6, 9.43], [2.51, 4.97, 4.65], [5.08, 3.24, 7.48], [3.72, 3.88, 1.61], [8.72, 9.63, 3.6], [10.6, 8.03, 9.28], [8.86, 2.86, 7.22], [5.43, 8.6, 1.06], [2.94, 8.85, 9.79], [2.14, 6.73, 1.56], [0.44, 4.07, 9.75], [4.15, 7.34, 6.86], [9.5, 1.52, 1.15], [7.19, 5.79, 7.1], [3.18, 10.47, 6.43], [7.82, 8.95, 7.35], [7.22, 0.98, 5.2], [10.73, 4.02, 2.8], [7.66, 3.91, 3.66], [1.74, 2.64, 7.01]], "O": [[3.35, 8.49, 1.38], [9.57, 3.24, 9.03], [8.99, 2.75, 2.72], [7.03, 0.02, 3.31], [4.66, 7.54, 10.24], [3.48, 3.67, 8.77], [4.83, 2.13, 0.88], [6.92, 7.2, 1.0], [6.35, 10.28, 0.39], [3.25, 8.59, 5.46], [2.0, 4.72, 2.62], [4.72, 10.34, 2.18], [0.82, 3.86, 4.75], [6.07, 2.23, 3.47], [8.04, 2.83, 5.3], [2.22, 1.47, 5.32], [5.51, 1.91, 6.02], [10.65, 3.45, 0.82], [7.67, 9.7, 5.54], [7.43, 1.76, 0.76], [6.97, 3.78, 7.61], [6.43, 4.89, 2.31], [6.16, 7.61, 6.84], [10.66, 1.63, 6.95], [2.43, 5.2, 0.05], [1.27, 10.05, 6.09], [0.54, 0.7, 0.31], [2.42, 2.64, 0.52], [2.1, 7.51, 3.49], [2.0, 10.4, 3.0], [9.33, 10.53, 1.99], [9.29, 0.7, 4.69], [9.06, 0.83, 9.94], [6.72, 5.42, 4.9], [1.91, 6.23, 6.07], [1.35, 2.18, 9.03], [7.79, 1.12, 7.41], [10.35, 6.71, 5.22], [5.49, 1.88, 9.03], [8.45, 7.77, 3.01], [9.51, 9.6, 8.36], [5.08, 4.57, 0.05], [9.13, 5.18, 3.24], [10.65, 9.32, 4.15], [3.08, 0.05, 10.69], [0.17, 6.18, 1.82], [2.92, 7.03, 8.47], [8.71, 7.13, 7.53], [4.21, 6.27, 5.02], [5.37, 7.95, 3.16], [10.61, 5.96, 9.09], [9.07, 4.84, 6.68], [4.09, 6.0, 2.02], [8.53, 5.12, 0.61], [9.45, 7.87, 0.22], [4.92, 5.42, 7.54], [3.41, 3.58, 5.99], [0.5, 7.78, 7.33], [4.3, 4.15, 3.67], [1.45, 7.76, 10.62], [0.55, 1.75, 2.73], [3.85, 9.27, 7.91], [0.91, 4.35, 7.56], [6.9, 5.93, 9.18], [4.27, 0.03, 4.73], [1.22, 9.71, 9.04], [3.17, 2.08, 2.76], [6.64, 9.71, 8.67], [3.28, 1.32, 7.71]], "Ta": [[10.66, 5.96, 6.94], [1.96, 0.98, 1.58], [6.76, 5.52, 0.19], [5.37, 6.04, 3.56], [6.05, 1.0, 1.84], [9.12, 6.72, 1.63]]}}, "density": {"method": "The volume that VASP's r²SCAN+rVV10 gave after the learned potential's quench.", "known_error": "It was 4% from the measured density (root mean square) in 45 oxide glasses and dense films.", "g_per_cm3": 9.37}, "thermal_conductivity": {"method": "Calculated by the harmonic theory of Allen and Feldman, in r²SCAN+rVV10 without spin, by our plane-wave PAW DFT code. That relaxed the cell's atoms again at its volume, to 0.003 eV/Å, and found its force constants by perturbation theory, at 500 eV and Γ. They were interpolated to 4×4×4 wavevectors, with the long-ranged forces of the Born charges. A mode's diffusivity sums its couplings to the others by the heat flux, and we gave that sum's delta function a Gaussian's standard deviation of 1.1 meV, which is four spacings of the lower half of the modes. The modes have Bose–Einstein statistics, and the structure is frozen at every temperature. Anharmonicity, the long free paths of sound waves, any electrons' heat and a film's interfaces are left out.", "known_error": "It usually reads low, and it failed its check on films. For about 55 bulk oxide glasses at room temperature, it gave a median 0.8 of the measured value, and 0.65 to 1.1 for eight in ten. About a quarter of those were measured as diffusivities, which we multiplied by our own heat capacities. For 19 oxide and nitride films the median was 0.8 too, but that range was 0.5 to 1.6, and it predicted the changes between one laboratory's films no better than assuming none. In–Zn and In–Ga–Zn oxides read 0.45 to 0.75, and no oxide of Hf or Zr could be checked. Other temperatures are nearly unchecked, and the cold values can be much lower still, as Si₃N₄'s was at 100 K.", "at_300_k_w_per_m_k": 0.837, "along_x_y_and_z_at_300_k_w_per_m_k": [0.796, 0.849, 0.865], "by_temperature_w_per_m_k": {"100 K": 0.4, "150 K": 0.556, "200 K": 0.679, "250 K": 0.77, "300 K": 0.837, "400 K": 0.921, "500 K": 0.969, "600 K": 0.998}}, "dielectric_response": {"method": "Perturbation theory in r²SCAN+rVV10 by our DFT code, on a shifted 2×2×2 mesh, with the ions' part from the harmonic modes at Γ. One soft mode can dominate that part in a cell.", "known_error": "These weren't themselves checked against measurements. In 356 oxide cells both constants were a median 2% above those of a method in VASP, whose static constant erred by about 25% against measured oxides. That one was 1.6 to 1.8 times too high for five of nine films with much La or Zr, and only 0.4 to 0.6 of the four highest measured constants, those of Nb₂O₅, SrTa₂O₆, LaLuO₃ and a bismuth borate.", "electronic_dielectric_constant": 4.5, "static_dielectric_constant": 23.8, "mean_born_charges_e": {"Hf": 5.1, "O": -2.51, "Ta": 5.87}}, "run_times": ["r²SCAN+rVV10 relaxation, perturbation theory with a field and Allen–Feldman sums in our DFT code (102 atoms): 889 s on 16 vCPUs (AMD EPYC)."]}